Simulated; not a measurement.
{"formula": "NiTa2O6", "space_group": "P4_2/mnm", "property": "relaxed structure and ground state", "method": {"name": "BLYP", "program": "dft", "in_general": "The crystal is relaxed with density functional theory in a plane-wave PAW code, using BLYP, a GGA functional, with spin. DFT starts from a learned potential's guess (PET-MAD or PET-OMat) where that lies near the starting structure, and from the starting structure too where the guess goes far. A few collinear magnetic orders are tried wherever a moment survives, and the relaxation keeps the starting symmetry unless such an order lowers it. All this is at 0 K, for perfectly ordered crystals, without zero-point energy, spin–orbit coupling, a Hubbard U or long-range dispersion forces."}, "structure": {"cell": {"a": 4.826, "c": 9.211}, "sites": [["Ni", "2a", 0, 0, 0], ["Ta", "4e", 0, 0, 0.3306], ["O", "4f", 0.3114, 0.3114, 0], ["O", "8j", 0.2966, 0.2966, 0.3246]], "relaxed_in": "BLYP", "starting_structure": "a measured one from the Crystallography Open Database", "before_relaxation": {"space_group": "P4_2/mnm", "cell": {"a": 4.722, "c": 9.15}, "sites": [["Ni", "2a", 0, 0, 0], ["Ta", "4e", 0, 0, 0.3316], ["O", "4f", 0.307, 0.307, 0], ["O", "8j", 0.297, 0.297, 0.327]]}}, "values": {"volume_Å3_per_atom": 11.92, "density_g_per_cm3": 8.0, "formation_energy_eV_per_atom": -2.519, "band_gap_eV": 1.5, "least_direct_gap_eV": 1.52, "magnetic_order": "antiferromagnetic", "net_spin_moment_μB_per_formula_unit": 0.0, "largest_atomic_spin_moment_μB": 1.56}, "measured": ["Measured at an unlisted temperature: a = 4.722 Å and c = 9.150 Å (Müller-Buschbaum and Wichmann, Zeitschrift für anorganische und allgemeine Chemie, 1986; COD 2002356). The relaxed volume is 5.2% larger. In the measured cell, the relaxed fractional coordinates put every atom within 0.03 Å of its measured place."], "notes_on_the_results": {"notes": ["Relaxed NiTa₂O₆: space group P4_2/mnm, 18 atoms in the primitive cell, 11.92 Å³ per atom, 8.00 g/cm³", "Neighbours: Ni has 6 O at 2.13 Å [NiO₆ octahedron, angles 81 to 99°]. Ta has 6 O (2 at 1.99 and 4 at 2.02 Å) [TaO₆ octahedron, angles 79 to 96°]. O1 has 2 Ta at 2.02 Å and 1 Ni at 2.13 Å. O2 has 2 Ta at 1.99 and 2.02 Å and 1 Ni at 2.13 Å. The shortest Ni–Ta distance is 3.04 Å and Ta–Ta 3.12 Å.", "Formation energy: −2.519 eV per atom, from ferromagnetic fcc Ni (space group Fm-3m), bcc Ta (space group Im-3m) and O₂ molecules.", "Magnetism: antiferromagnetic, with no net moment. Spins are opposed in half of the Ni–Ni pairs at 4.83 Å and in half at 5.73 Å. The spins form (100) layers 2.4 Å apart, two up and two down. The moments within atomic spheres, whose radii are about 0.4 of each atom's shortest bond and so grow with it, are Ni ±1.56, O1 ±0.03, O2 ±0.05 μB.", "This is the lowest state found from six collinear starts. On the structure relaxed from parallel spins, rougher runs with fewer k-points give the states these energies in meV per Ni, by the share of Ni–Ni pairs that are opposed: this order (half at 4.83 Å and half at 5.73 Å), −12.2; none at 4.83 Å and all at 5.73 Å, −0.1; none at 4.83 Å and half at 5.73 Å, −0.1; parallel, 0; all at 4.83 Å and half at 5.73 Å, +0.3. With the full k-points, and relaxed only where that promised a gain, this state lies 12.0 meV per Ni below parallel spins. Relaxing this order promised next to no gain, so its structure is the one to which the parallel start relaxed. The list leaves out the state without moments, which lies at +900.", "Band gap (BLYP): 1.50 eV, indirect. The least direct gap is 1.52 eV. That is in the zone of the magnetic cell, which is twice as large as the crystal's primitive cell and folds its bands."]}, "run_times": {"this_calculation": ["BLYP single point, 10 runs: from 5 s (18 atoms, 36 k-points, light settings) to 66 s (36 atoms, 18 k-points, spin-polarised, light settings) on 4 vCPUs (AMD EPYC), summing to 5.2 min.", "BLYP single point (36 atoms, 96 k-points, spin-polarised): 1.8 min on 16 vCPUs (AMD EPYC).", "BLYP relaxation (18 atoms, 75 k-points, spin-polarised, 9 steps): 2.2 min on 4 vCPUs (AMD EPYC).", "BLYP single point with band energies, 3 runs (36 atoms, 96 k-points, spin-polarised): from 39 s (bands at 17 k-points) to 79 s (bands at 59 k-points) on 16 vCPUs (AMD EPYC), summing to 2.9 min.", "Together these used 1.7 vCPU-hours."]}}